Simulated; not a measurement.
{"formula": "Mg2SnS4", "space_group": "Pnma", "property": "point defect", "of": {"defect": "interstitial S"}, "method": {"name": "HSE06 supercell at one k-point, with the atoms held where r²SCAN left them after a search in PBEsol, and corrected for its size", "program": "VASP 6.6.1, with our DFT code for the band gap and the permittivities, and pydefect 0.10.1 for the correction"}, "notes": ["Charges from +2 to −2 were calculated, in a supercell of 56 atoms whose images lie 9.8 Å apart. There, at one mean-value k-point, away from Γ, VASP relaxed 16 defect structures with PBEsol, and then, with r²SCAN, the best at each charge that the defect held. A relaxation stops, often at its first step in the second functional, once it is predicted to gain under 4 meV more in the first or 8 meV in the second, and that gain is counted. One that runs out of steps may have up to 50 meV left. The size correction (after Kumagai and Oba) uses a static permittivity of 9.5 to 10.8 by axis.", "VASP then ran HSE06 on six of the defect's structures and on the perfect cell, with the atoms held. Those are the states that were stable in r²SCAN or might become so, and the hybrid hasn't tested any other charge. The valence-band top is the perfect cell's highest level, moved by r²SCAN's step from its k-point to the true top, and the gap of 3.2 eV is HSE06's by our DFT code. These values leave out spin–orbit coupling, which hardly changes the ground state's gap.", "Each charge's spin was chosen at a k-point that splits degenerate levels, and in PBEsol unless another came close there, so a higher one may be the true one. Only its likeliest places were calculated, so a lower one may have been missed. Only the nearest neighbours are listed, so longer bonds may be left out.", "The remaining notes are on the crystal's structure and ground state.", "The gap in r²SCAN is typically 20 to 30% too narrow, by our tests."], "caution": "Some of these results are doubtful; see the notes after them.", "structure": {"cell": {"a": 13.011, "b": 7.541, "c": 6.242}, "sites": [["Mg", "4a", 0, 0, 0], ["Mg", "4c", 0.2306, 0.25, 0.4987], ["Sn", "4c", 0.41, 0.25, 0.9247], ["S", "4c", 0.0752, 0.25, 0.7511], ["S", "4c", 0.4078, 0.25, 0.3036], ["S", "8d", 0.1683, 0.5041, 0.2428]], "relaxed_in": "r²SCAN", "starting_structure": "a calculated one from the Materials Project"}, "values": {"host_band_gap_eV": 3.24, "stable_charges": [2, 0, -1, -2], "transition_levels": [{"charges": "+2/0", "above_valence_band_eV": 0.96, "below_conduction_band_eV": 2.28}, {"charges": "0/-1", "above_valence_band_eV": 2.96, "below_conduction_band_eV": 0.28}, {"charges": "-1/-2", "above_valence_band_eV": 3.03, "below_conduction_band_eV": 0.21}]}, "ground_state": {"method": "r²SCAN", "program": "our DFT code", "energy_above_hull_meV_per_atom": 10, "magnetic_order": "none"}, "notes_on_the_results": {"notes": ["As the Fermi level rises through the gap, the defect's charge goes from +2 to 0, then −1, then −2. (+2/0) lies 0.96 eV above the valence-band top and 2.28 eV below the conduction-band bottom. It takes more than one electron at once (negative U), and there the charge +1 lies 0.18 eV higher. (0/−1) lies 2.96 eV above the valence-band top and 0.28 eV below the conduction-band bottom. (−1/−2) lies 3.03 eV above the valence-band top and 0.21 eV below the conduction-band bottom.", "Counting from the valence-band top, the study from r²SCAN's energies, in the same gap, has (+2/0) at 0.94 eV; (0/−1) at 2.90 eV; (−1/−2) at 3.01 eV.", "At a charge of −2, it has 2 Sn at 2.43 to 2.57 Å, 2 Mg at 2.48 to 2.54 Å and 1 S at 2.79 Å, and one S atom has moved 1.3 Å away from it. At a charge of −1, with one unpaired electron and 76% of the atoms' spin on one Sn and two S, it has 1 S at 2.03 Å and 1 Mg at 2.46 Å, and one S atom has moved 0.8 Å away from it. At a charge of 0, it has 1 S at 2.03 Å, and one S atom has moved 1.1 Å away from it. At a charge of +2, it has 2 S at 2.05 to 2.11 Å, and 2 S atoms have moved 0.8 Å off their sites.", "That near the conduction-band bottom, and at so high a charge, (−1/−2) may not lie in the gap at all, given the error of the correction for the cell's size.", "The charge −1 is stable by only 0.03 eV, which is within this method's error, so it may not be stable at all. In the study in r²SCAN, the last electron at a charge of −1 and −2 is bound hardly more deeply, if at all, than one that traps itself in the perfect crystal, which gains 0.33 eV with its self-interaction avoided. So it may belong or pass to the host, and those charges may not be stable. HSE06 often makes so wide a gap too narrow, by a few tenths of an eV or, in the widest, by over 2 eV, so levels may lie further from one edge or both than is given, and one just inside the true gap may be missed."], "on_the_method": {"known_error": "This sort of defect wasn't checked systematically, but donors' levels deeper than 0.1 eV were 0.3 eV from measured ones on average, and anion vacancies' 0.5 eV."}}, "run_times": {"this_property": ["Our DFT code, r²SCAN single point (28 atoms, 18 k-points): 11 s on 4 vCPUs (AMD EPYC).", "Our DFT code, HSE06 single point (28 atoms, 18 k-points): 98 s on 32 vCPUs (Intel Xeon).", "Our DFT code, r²SCAN single point with band energies (28 atoms, 32 k-points, bands at 4 k-points): 16 s on 4 vCPUs (AMD EPYC).", "Our DFT code, r²SCAN DFPT Γ-point phonons, permittivity and Born charges with their ground state (28 atoms, 24 k-points, further k-points of its own for the field's response): 2.8 min on 16 vCPUs (AMD EPYC).", "pydefect, finite-size charge corrections, 27 runs: 2 to 3 s each on 4 vCPUs, summing to 61 s.", "Its runs, timed or not, include those on the perfect crystal, and the semilocal search for the defect's structures."]}}